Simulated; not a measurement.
{"formula": "PdTiF6", "space_group": "R-3", "property": "Bader charges", "method": {"name": "r²SCAN, with Bader's analysis of the density", "program": "our DFT code", "known_error": "In our tests on over 100 crystals, our DFT code's and VASP's mean charges of an element differed by 0.01 e in the median, and by about 0.3 e at most, in perchlorates, where our DFT code's match a calculation with all the electrons."}, "notes": ["A Bader charge is not an oxidation state: in a salt it's usually smaller, and in an alloy it also counts how the atoms share the space.", "Our own script averages the atoms' charges, and gives any maximum of the density on a bond between two like atoms of a non-metal or metalloid to those atoms.", "The remaining notes are on the crystal's structure and ground state.", "r²SCAN can choose the wrong magnetic order, or give one to a crystal that really has none."], "caution": "The crystal's structure or ground state is in some doubt; see the notes after the results.", "structure": {"cell": {"a": 5.152, "c": 14.113}, "sites": [["Pd", "3a", 0, 0, 0], ["Ti", "3b", 0, 0, 0.5], ["F", "18f", 0.0276, 0.3801, 0.2435]], "relaxed_in": "r²SCAN", "starting_structure": "a calculated one, made by putting other elements into a structure from the Materials Project or the Crystallography Open Database and relaxing it with the learned potential PET-OMat"}, "values": {"mean_charges_e": {"Pd": 1.43, "Ti": 2.55, "F": -0.66}, "mean_basin_volumes_Å3": {"Pd": 14.7, "Ti": 6.5, "F": 14.5}}, "ground_state": {"method": "r²SCAN", "program": "our DFT code", "energy_above_hull_meV_per_atom": 0, "magnetic_order": "antiferromagnetic"}, "notes_on_the_results": {"notes": ["The remaining notes are on the crystal's structure and ground state.", "Without a U, the gap in r²SCAN of a compound with moments on an open d shell can be several times too narrow."]}, "run_times": {"this_property": ["Our DFT code, r²SCAN single point with Bader charges (16 atoms, 256 k-points, spin-polarised): 26 s on 16 vCPUs (AMD EPYC)."]}}